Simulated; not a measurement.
{"formula": "MnCu2Zn8", "space_group": "P-1", "property": "altermagnetism and spin splitting", "method": {"name": "r²SCAN", "program": "dft", "known_error": "Its classing of a given order agreed with a second analysis for all 137 antiferromagnets in our tests, so it is as sure as the calculated order and structure."}, "notes": ["These values belong to the calculated collinear order, which may well not be the real one, and another order would have others.", "The remaining notes are on the crystal's structure and ground state.", "r²SCAN can give a metal moments that are too large, or that the real one lacks, and can choose the wrong order."], "caution": "The crystal's structure or ground state is in some doubt; see the notes after the results.", "structure": {"cell": {"a": 4.55, "b": 4.671, "c": 7.068, "alpha": 96.09, "beta": 91.59, "gamma": 98.18}, "sites": [["Mn", "1a", 0, 0, 0], ["Cu", "2i", 0.3725, 0.1744, 0.7257], ["Zn", "2i", 0.0845, 0.5505, 0.1841], ["Zn", "2i", 0.1762, 0.0886, 0.3647], ["Zn", "2i", 0.2803, 0.6381, 0.5484], ["Zn", "2i", 0.4565, 0.7241, 0.9104]], "relaxed_in": "r²SCAN", "starting_structure": "a calculated one from the Alexandria database"}, "values": {"is_altermagnet": false, "largest_spin_moment_within_a_sphere_μB": 3.64}, "ground_state": {"method": "r²SCAN", "program": "dft", "energy_above_hull_meV_per_atom": 61, "magnetic_order": "antiferromagnetic"}, "notes_on_the_results": {"notes": ["In the calculated order, spins are parallel out to 4.55 Å, and opposed in all of the Mn–Mn pairs at 4.67 Å and in all at 6.04 Å. The real crystal's pattern can be another.", "It isn't an altermagnet, since a translation takes one spin's atoms to the other's, which makes the two spins' bands the same at every k-point. None of the orders that were searched is one.", "The remaining notes are on the crystal's structure and ground state.", "A non-collinear magnetic order, of which none was calculated, is likely to be lower."]}}